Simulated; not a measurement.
{"formula": "Y4CuSeS2", "space_group": "P2/m", "property": "relaxed structure and formation energy", "method": {"name": "r²SCAN", "program": "dft", "known_error": "On compounds other than oxides and halides in our tests, it missed measured formation enthalpies by 0.06 eV per atom and volumes by 1.6% on average. Its competing phases and elements may have used any of our builds. Put on one zero, their energies agreed within 0.13 meV per atom in nine of ten, but about one magnetic run in fifty ended in another state."}, "notes": ["A learned potential took the relaxation's first steps, and DFT finished it. No distortion of lower symmetry was looked for, except any that an order of spins or orbitals brings, so the crystal may be unstable against one.", "The hull is built from a list of measured and predicted phases of these elements, in the same method. Most of those were relaxed by a learned potential and then loosely by DFT, which in a few left the potential's cell as it was.", "In our tests the cohesive energies of 22 transition metals missed by 0.4 eV per atom on average, and a compound carries its elements' errors in proportion.", "The states at the Fermi level are averaged over about 0.1 eV.", "A label such as Y1 counts that element's sites, in the structure's order.", "The formation energy is relative to hcp Y (ferromagnetic in r²SCAN, unlike the real metal; the moments lower that metal by about 40 meV per Y atom), fcc Cu, trigonal Se and orthorhombic S₈.", "Our list of phases has no other structure of this formula, so none was compared."], "values": {"formation_energy_eV_per_atom": -1.682, "energy_above_hull_meV_per_atom": 43, "cohesive_energy_eV_per_atom": 5.28, "band_gap_eV": 0.0, "states_at_fermi_level_per_eV_per_atom": 0.6, "unenhanced_sommerfeld_coefficient_mJ_per_K2_per_mol_of_atoms": 1.42, "density_g_per_cm3": 5.21, "volume_Å3_per_atom": 22.39, "magnetic_order": "none", "dimensions_of_bonding": 3, "is_polar": false, "nearest_neighbours_Å": {"Y–S": 2.76, "Y–Cu": 2.8, "Y–Se": 2.87}, "neighbours": {"Y1": "3 S (2 at 2.76 and 1 at 2.84 Å), 1 Cu at 2.81 Å and 2 Se at 2.87 Å", "Y2": "3 S (1 at 2.78 and 2 at 2.84 Å), 2 Cu at 2.80 Å and 1 Se at 2.87 Å [YS₃Se, with angles of 87, 89, 90 and 179°]", "Cu": "6 Y (4 at 2.80 and 2 at 2.81 Å) [octahedron]", "Se": "6 Y at 2.87 Å", "S1": "6 Y (4 at 2.76 and 2 at 2.78 Å)", "S2": "6 Y at 2.84 Å"}, "shortest_distances_of_other_pairs_Å": {"Y–Y": 3.89, "Cu–Cu": 3.91}, "lowest_mixture_of_other_formulas": [{"formula": "Y6CuS5", "space_group": "C2/m", "share_of_atoms": 0.45, "formation_energy_eV_per_atom": -1.947, "structure_is_from": "Alexandria"}, {"formula": "Y6CuSe5", "space_group": "C2/m", "share_of_atoms": 0.3, "formation_energy_eV_per_atom": -1.765, "structure_is_from": "Alexandria"}, {"formula": "Y2CuS", "space_group": "Cmcm", "share_of_atoms": 0.25, "formation_energy_eV_per_atom": -1.278, "structure_is_from": "Alexandria"}], "energy_above_that_mixture_meV_per_atom": 43}, "structure": {"cell": {"a": 6.947, "b": 3.91, "c": 6.961, "beta": 108.67}, "sites": [["Y", "2m", 0.2389, 0, 0.7421], ["Y", "2n", 0.2428, 0.5, 0.2503], ["Cu", "1a", 0, 0, 0], ["Se", "1e", 0.5, 0.5, 0], ["S", "1f", 0, 0.5, 0.5], ["S", "1g", 0.5, 0, 0.5]], "relaxed_in": "r²SCAN", "before_relaxation": {"source": "a calculated one from the Alexandria database", "space_group": "P2/m", "cell": {"a": 6.952, "b": 3.92, "c": 6.984, "beta": 108.62}, "sites": [["Y", "2m", 0.2406, 0, 0.7391], ["Y", "2n", 0.2463, 0.5, 0.2542], ["Cu", "1a", 0, 0, 0], ["Se", "1e", 0.5, 0.5, 0], ["S", "1f", 0, 0.5, 0.5], ["S", "1g", 0.5, 0, 0.5]]}}, "notes_on_the_results": {"notes": ["Through its 2 Se and 3 S, Y1 shares edges with 8 Y, and corners with 9 Y (Y–S/Se–Y 89 to 180°). Through its 1 Se and 3 S, Y2 shares edges with 5 Y, and corners with 10 Y (Y–S/Se–Y 87 to 180°). That count leaves out Cu.", "No lower state came from starting with parallel spins. The first, coarse run had moments, which died in the relaxation."]}, "run_times": {"relaxation_and_ground_state": ["The learned potential PET-MAD, first guess at the structure, which DFT may not use (8 atoms): 12 s on 4 vCPUs (AMD EPYC).", "r²SCAN single point, 4 runs (8 atoms): from 17 s (200 k-points, light settings) to 40 s (200 k-points, spin-polarised, light settings) on 4 vCPUs (Intel Xeon), summing to 1.9 min.", "r²SCAN single point (8 atoms, 490 k-points): 13 s on 16 vCPUs (Intel Xeon).", "r²SCAN relaxation, 3 runs (8 atoms): from 12 s (490 k-points, 4 steps) to 20 s (240 k-points, spin-polarised, 6 steps) on 16 vCPUs (AMD EPYC), summing to 49 s.", "r²SCAN single point with band energies (8 atoms, 250 k-points, bands at 354 k-points): 8 s on 16 vCPUs (AMD EPYC).", "Together these used 27 vCPU-minutes."]}}